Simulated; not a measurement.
{"formula": "BaLu2O4", "space_group": "Pnma", "property": "electronic permittivity and Born charges", "method": {"name": "HSE06 perturbation theory, with the ions held, on the structure from r²SCAN", "program": "dft", "known_error": "In our tests of HSE06 on 19 crystals without moments, the electronic permittivity was typically 2% from the measured one, and at worst 35% too low."}, "notes": ["The indices and the reflectance, at normal incidence, hold well below the gap and above the vibrations, and the polarisability is by Clausius and Mossotti's relation. A single permittivity is a mean over directions, and the single index and the reflectance follow from the mean electronic permittivity. The principal indices are listed lowest first, and the birefringence is their spread.", "Tensors have x along a and y in the plane of a and b, and a Born tensor is that of the atom at its site's listed position, with a row for each direction of the field. An element's sites are numbered in the structure's order.", "The structure's stability wasn't tested in HSE06.", "The remaining notes are on the crystal's structure and ground state.", "The gap in r²SCAN is typically 20 to 30% too narrow, by our tests."], "caution": "The crystal's structure or ground state is in some doubt; see the notes after the results.", "structure": {"cell": {"a": 10.3, "b": 3.379, "c": 11.931}, "sites": [["Ba", "4c", 0.2464, 0.25, 0.1499], ["Lu", "4c", 0.0724, 0.25, 0.3897], ["Lu", "4c", 0.0781, 0.25, 0.8922], ["O", "4c", 0.07, 0.25, 0.5738], ["O", "4c", 0.2907, 0.25, 0.8461], ["O", "4c", 0.3865, 0.25, 0.5179], ["O", "4c", 0.4805, 0.25, 0.2825]], "relaxed_in": "r²SCAN", "starting_structure": "a calculated one from the Materials Project"}, "values": {"electronic_permittivity": 3.87, "refractive_index": 1.97, "principal_refractive_indices": [1.96, 1.96, 1.986], "birefringence": 0.026, "reflectance_below_the_gap": 0.106, "electronic_polarisability_Å3_per_formula_unit": 12.1, "electronic_permittivity_tensor": [[3.84, 0, 0], [0, 3.94, 0], [0, 0, 3.84]], "born_charges_e": [{"site": "Ba", "mean": 2.71, "tensor": [[2.97, 0, 0.09], [0, 2.53, 0], [0.1, 0, 2.63]]}, {"site": "Lu1", "mean": 3.71, "tensor": [[3.41, 0, -0.12], [0, 3.9, 0], [-0.14, 0, 3.81]]}, {"site": "Lu2", "mean": 3.65, "tensor": [[3.48, 0, -0.21], [0, 4.0, 0], [-0.15, 0, 3.47]]}, {"site": "O1", "mean": -2.54, "tensor": [[-2.47, 0, -0.15], [0, -2.7, 0], [0.01, 0, -2.45]]}, {"site": "O2", "mean": -2.51, "tensor": [[-2.87, 0, -0.1], [0, -2.61, 0], [-0.07, 0, -2.04]]}, {"site": "O3", "mean": -2.52, "tensor": [[-2.37, 0, 0.11], [0, -2.7, 0], [0.13, 0, -2.5]]}, {"site": "O4", "mean": -2.5, "tensor": [[-2.16, 0, 0.24], [0, -2.42, 0], [0.36, 0, -2.91]]}]}, "ground_state": {"method": "r²SCAN", "program": "dft", "energy_above_hull_meV_per_atom": 0, "magnetic_order": "none"}, "notes_on_the_results": {"notes": ["The field's k-mesh was a little too coarse. So the response is corrected by two thirds of the change that r²SCAN shows from that mesh to a converged one, since HSE06's electronic permittivity changed by about that share in our tests. Uncorrected, its mean is 3.82.", "The remaining notes are on the crystal's structure and ground state.", "Learned potentials relaxed some other structures of this formula and put them higher, and DFT didn't calculate them, so one may still be lower."]}, "run_times": {"this_property": ["HSE06 single point (28 atoms, 6 k-points): 82 s on 16 vCPUs (Intel Xeon).", "HSE06 DFPT permittivity and Born charges with their ground state (28 atoms, 6 k-points): 9.3 min on 16 vCPUs (AMD EPYC).", "r²SCAN DFPT permittivity and Born charges with their ground state, 2 runs (28 atoms): 59 s (6 k-points) and 6.8 min (24 k-points, 160-point k-mesh for the field's response in a reduced basis) on 16 vCPUs (AMD EPYC).", "Together these used 4.9 vCPU-hours."]}}